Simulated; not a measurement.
{"layers_of": "Cl", "formula": "Cl", "series": "Only the coverage changes.", "face": "Mo(111)", "about": "Part of a network of reactions for the thermal atomic layer deposition of Mo on itself. The slab was cut from the crystal at rev-vdW-DF2's lattice (a = 3.149 Å), and is 9.7 Å thick, with its lowest 50% of atoms held. In rev-vdW-DF2 its surface energy is 8% above that of the lowest face that was tried, (110). In rev-vdW-DF2's tests of this slab with Cl, CO and an adatom, a finer k-mesh than the energies' moved an energy of adsorption by up to 0.03 eV (1.5%), a wider cell (where the site was the same) by 0.010 eV (0.6%), and more held layers by 0.06 eV (3.7%), where the percentages are of those energies' mean size.", "method": "Plane-wave PAW DFT in our DFT code. rev-vdW-DF2 made the structures and vibrations, from starts that learned potentials proposed, and r²SCAN+rVV10, optB88-vdW and RPBE are single points on those structures. optB88-vdW is close kin to rev-vdW-DF2, so their agreement shows little. RPBE has no dispersion, so it binds large fragments too weakly, to the slab and to each other. A star marks what is adsorbed. Energies are electronic, with no zero-point energy unless they say so. PET-MAD ran with D3 dispersion. The slab is Mo84, with its lowest 42 atoms held, in a cell of 1.20 nm² by 25 Å, with a dipole correction. Its k-mesh is 2×2 shifted for structures and 3×3 shifted for energies, which are extrapolated from a Gaussian smearing of 0.2 eV. Each energy had a search for lower electronic states. rev-vdW-DF2's also tested for a magnet, and the other methods have spin only where it found one. Each layer is the lowest that was found with every copy whole and touching the slab, and with no atom of the slab over about 1.8 Å from its site. It has to repeat with the cell, so an order that doesn't fit is missed. Copies may not come within bonding distance, of about 1.25 single bonds, except by metal, Si or B atoms, or as bare P. Nothing here tests a layer against breaking up, or against a compound of the film.", "known_errors": ["Against 9 binding energies of H, O and small molecules on Ru, Rh and Ir, derived from measurements, the mean absolute error was 0.33 eV (29% of the mean size) in rev-vdW-DF2, 0.49 (43%) in r²SCAN+rVV10, 0.33 (29%) in optB88-vdW and 0.29 (25%) in RPBE. In rev-vdW-DF2, all of them were too strong. RPBE's error is mostly that of NH₃ and two alkanes, which it binds too weakly or not at all. In rev-vdW-DF2, 7 differences between them of over 0.2 eV (0.61 on average) were 25% off, and 100% had the right sign. So rev-vdW-DF2 missed our pass mark (0.2 eV and 25%, with differences under 50% off and 85% right in sign). Trends between faces are barely tested. No measured case had a halogen, a precursor or a large ligand, or was on Mo or a compound.", "Against the 7 densest layers seen in vacuum on Ru and Rh, the mean absolute error was 0.10 of a layer (17% of the mean size) in rev-vdW-DF2, 0.14 (23%) in r²SCAN+rVV10, 0.10 (17%) in optB88-vdW and 0.08 (14%) in RPBE. Ours end where one more molecule binds by under 30 kT, partly at assumed temperatures, and Cl's and Br's were 56% and 31% too dense in rev-vdW-DF2, though slow sticking may limit the measured ones. Against 2 measured falls of binding with coverage on Ru, the mean absolute error was 0.18 eV (41% of the mean size) in rev-vdW-DF2, 0.15 (34%) in r²SCAN+rVV10, 0.18 (40%) in optB88-vdW and 0.07 (16%) in RPBE. So rev-vdW-DF2 met our pass mark (20% in the layers, and 0.2 eV and 50% in the falls). No measured case was of a large ligand, or on Mo or a compound.", "For 42 random fragments and faces, a search twice as long from another seed differed by 0.010 eV a copy on average over 216 counts (4% of their mean change with coverage), and 0.24 at worst, where no atom of the slab had moved by over 0.8 Å. Where one had, it was 0.037 eV a copy on average over 69 counts (11% of their mean change with coverage), and 0.23 at worst.", "In 54 random cases with no spin in the narrower cells, VASP's r²SCAN+rVV10 gave the changes in a copy's mean energy with coverage within 0.011 eV of this program's on average (2.4% of their mean size), and 0.05 eV at worst."], "search": "At each count the learned potential PET-MAD began 64 to 112 relaxations, of ordered and random arrangements and of changes to the lowest. Another learned potential also ranked the lowest, with short anneals. DFT relaxed up to 4 of each count, and a lower one may exist.", "reaction": "½ Cl2(g) → Cl*", "how_to_read": "A further copy's energy is the mean for those added since the row before. Structures have z from the clean slab's highest atom. Only the last listed copy vibrates, with everything else still, and it needn't be a typical one.", "clean_face_in_rev-vdW-DF2": {"sides_Å": [[11.78, 0.0], [-5.89, 10.2]], "repeats_of_its_smallest_cell": 7, "work_function_eV": 4.27, "highest_atoms_Å": "Mo 2.52 6.31 -1.44; Mo 5.88 3.40 -1.44; Mo 9.25 0.48 -1.44; Mo -1.69 4.86 -1.44; Mo 1.68 1.94 -1.44; Mo -0.85 9.23 -1.44; Mo 6.72 7.77 -1.44; Mo -0.01 6.80 -0.72; Mo 3.36 3.88 -0.72; Mo 6.73 0.97 -0.72; Mo 7.57 5.34 -0.72; Mo -0.85 2.43 -0.72; Mo -3.37 9.71 -0.72; Mo 4.20 8.26 -0.72; Mo 1.67 8.74 0.00; Mo 5.04 5.83 0.00; Mo 8.41 2.91 0.00; Mo -2.53 7.28 0.00; Mo 0.83 4.37 0.00; Mo 4.20 1.45 0.00; Mo -0.01 0.00 0.00"}, "layers": [{"copies": 1, "per_nm²": 0.8, "each_further_copy_eV": {"rev-vdW-DF2": -2.99, "r²SCAN+rVV10": -3.29, "optB88-vdW": -3.02, "RPBE": -2.61, "range": "0.68 eV, 23% of their mean size (0.30 eV without RPBE)", "signs": "agree"}, "in_rev-vdW-DF2": {"copies_by_their_bonds": {"Cl to 3 Mo": 1}, "bonds_to_the_slab_Å": {"Cl–Mo": "2.49 to 2.75"}, "mean_bader_charge_e": -0.63, "work_function_eV": 4.32, "largest_move_of_a_slab_atom_Å": 0.1, "the_last_copy's_wavenumbers_cm-1": "56 81 237", "structure_Å": "Cl 4.13 3.74 1.65"}}, {"copies": 4, "per_nm²": 3.3, "each_further_copy_eV": {"rev-vdW-DF2": -3.1, "r²SCAN+rVV10": -3.43, "optB88-vdW": -3.14, "RPBE": -2.72, "range": "0.71 eV, 23% of their mean size (0.33 eV without RPBE)", "signs": "agree"}, "mean_of_all_copies_eV": {"rev-vdW-DF2": -3.07, "r²SCAN+rVV10": -3.4, "optB88-vdW": -3.11, "RPBE": -2.69}, "in_rev-vdW-DF2": {"copies_by_their_bonds": {"Cl to 3 Mo": 3, "Cl to 2 Mo": 1}, "bonds_to_the_slab_Å": {"Cl–Mo": "2.48 to 2.87"}, "to_the_nearest_other_copy_Å": "3.82 to 4.25", "mean_bader_charge_e": -0.62, "work_function_eV": 4.49, "largest_move_of_a_slab_atom_Å": 0.14, "the_last_copy_is_bonded": "Cl to 3 Mo", "the_last_copy's_wavenumbers_cm-1": "77 86 235", "structure_Å": "Cl 6.58 1.58 1.66; Cl 6.90 5.38 1.73; Cl -2.62 9.45 1.67; Cl 3.94 9.03 1.64"}}, {"copies": 7, "per_nm²": 5.8, "each_further_copy_eV": {"rev-vdW-DF2": -3.13, "r²SCAN+rVV10": -3.46, "optB88-vdW": -3.16, "RPBE": -2.7, "range": "0.76 eV, 24% of their mean size (0.33 eV without RPBE)", "signs": "agree"}, "mean_of_all_copies_eV": {"rev-vdW-DF2": -3.1, "r²SCAN+rVV10": -3.42, "optB88-vdW": -3.13, "RPBE": -2.7}, "in_rev-vdW-DF2": {"copies_by_their_bonds": {"Cl to 3 Mo": 7}, "bonds_to_the_slab_Å": {"Cl–Mo": "2.47 to 2.89"}, "to_the_nearest_other_copy_Å": "3.59 to 3.92", "mean_bader_charge_e": -0.6, "work_function_eV": 4.7, "largest_move_of_a_slab_atom_Å": 0.18, "the_last_copy's_wavenumbers_cm-1": "68 83 246", "structure_Å": "Cl 10.43 2.03 1.68; Cl 6.54 1.63 1.68; Cl 0.76 6.66 1.67; Cl 7.21 6.00 1.67; Cl -2.73 9.47 1.69; Cl 4.01 8.69 1.67; Cl 2.89 3.41 1.69"}}, {"copies": 8, "per_nm²": 6.7, "each_further_copy_eV": {"rev-vdW-DF2": -2.59, "r²SCAN+rVV10": -2.73, "optB88-vdW": -2.63, "RPBE": -2.1, "range": "0.63 eV, 25% of their mean size (0.14 eV without RPBE)", "signs": "agree"}, "mean_of_all_copies_eV": {"rev-vdW-DF2": -3.04, "r²SCAN+rVV10": -3.34, "optB88-vdW": -3.07, "RPBE": -2.62}, "in_rev-vdW-DF2": {"copies_by_their_bonds": {"Cl to 3 Mo": 5, "Cl to 2 Mo": 2, "Cl to 1 Mo": 1}, "bonds_to_the_slab_Å": {"Cl–Mo": "2.27 to 2.84"}, "to_the_nearest_other_copy_Å": "3.53 to 3.91", "mean_bader_charge_e": -0.58, "work_function_eV": 5.09, "largest_move_of_a_slab_atom_Å": 0.15, "the_last_copy_is_bonded": "Cl to 3 Mo", "the_last_copy's_wavenumbers_cm-1": "53 93 249", "structure_Å": "Cl 3.90 8.99 1.65; Cl 0.03 6.13 1.73; Cl 6.18 0.30 1.62; Cl -3.19 9.38 1.70; Cl 7.23 6.13 1.62; Cl 8.46 2.90 2.40; Cl 0.07 2.23 1.63; Cl 4.14 3.80 1.66"}}, {"copies": 9, "per_nm²": 7.5, "each_further_copy_eV": {"rev-vdW-DF2": -2.06, "r²SCAN+rVV10": -2.18, "optB88-vdW": -2.09, "RPBE": -1.53, "range": "0.65 eV, 33% of their mean size (0.12 eV without RPBE)", "signs": "agree"}, "mean_of_all_copies_eV": {"rev-vdW-DF2": -2.93, "r²SCAN+rVV10": -3.21, "optB88-vdW": -2.96, "RPBE": -2.5}, "in_rev-vdW-DF2": {"copies_by_their_bonds": {"Cl to 3 Mo": 4, "Cl to 2 Mo": 3, "Cl to 1 Mo": 2}, "bonds_to_the_slab_Å": {"Cl–Mo": "2.27 to 2.82"}, "to_the_nearest_other_copy_Å": "3.32 to 4.01", "mean_bader_charge_e": -0.55, "work_function_eV": 5.42, "largest_move_of_a_slab_atom_Å": 0.16, "the_last_copy_is_bonded": "Cl to 2 Mo", "the_last_copy's_wavenumbers_cm-1": "97 156 262", "structure_Å": "Cl 10.65 3.18 1.62; Cl 4.96 5.55 2.41; Cl 2.75 3.09 1.59; Cl 0.54 6.60 1.64; Cl 3.47 8.64 1.70; Cl 6.32 10.40 2.37; Cl -2.36 9.48 1.60; Cl 6.92 1.62 1.71; Cl 8.29 5.74 1.69"}}, {"copies": 11, "per_nm²": 9.2, "each_further_copy_eV": {"rev-vdW-DF2": -1.46, "r²SCAN+rVV10": -1.61, "optB88-vdW": -1.43, "RPBE": -0.73, "range": "0.88 eV, 67% of their mean size (0.18 eV without RPBE)", "signs": "agree"}, "mean_of_all_copies_eV": {"rev-vdW-DF2": -2.66, "r²SCAN+rVV10": -2.92, "optB88-vdW": -2.68, "RPBE": -2.18}, "in_rev-vdW-DF2": {"copies_by_their_bonds": {"Cl to 3 Mo": 4, "Cl to 2 Mo": 3, "Cl to 1 Mo": 3, "Cl to 4 Mo": 1}, "bonds_to_the_slab_Å": {"Cl–Mo": "2.29 to 2.90"}, "to_the_nearest_other_copy_Å": "3.08 to 3.46", "mean_bader_charge_e": -0.52, "work_function_eV": 5.65, "largest_move_of_a_slab_atom_Å": 0.28, "the_last_copy_is_bonded": "Cl to 1 Mo", "the_last_copy's_wavenumbers_cm-1": "60 131 309", "structure_Å": "Cl -0.25 6.61 1.63; Cl 3.19 7.73 1.59; Cl -3.06 8.67 1.85; Cl 1.90 1.29 0.98; Cl 5.30 9.90 2.38; Cl -0.82 3.06 1.62; Cl -3.36 5.08 1.59; Cl 5.52 5.68 2.42; Cl 2.55 4.29 1.69; Cl 1.90 11.07 1.56; Cl 4.86 1.81 2.38"}}, {"copies": 14, "per_nm²": 11.6, "mean_of_all_copies_eV": {"rev-vdW-DF2": -2.35, "r²SCAN+rVV10": -2.58, "optB88-vdW": -2.36, "RPBE": -1.82}, "in_rev-vdW-DF2": {"copies_by_their_bonds": {"Cl to 3 Mo": 4, "Cl to 1 Mo": 4, "Cl to 4 Mo": 3, "Cl to 2 Mo": 3}, "bonds_to_the_slab_Å": {"Cl–Mo": "2.31 to 2.83"}, "to_the_nearest_other_copy_Å": "3.03 to 3.17", "mean_bader_charge_e": -0.51, "work_function_eV": 5.95, "largest_move_of_a_slab_atom_Å": 1.77, "the_last_copy_is_bonded": "Cl to 4 Mo", "the_last_copy's_wavenumbers_cm-1": "154 190 216", "structure_Å": "Cl 5.14 2.48 0.68; Cl 0.94 10.06 1.81; Cl 5.70 5.32 2.29; Cl -0.56 3.31 1.66; Cl 4.33 1.12 3.26; Cl 0.58 6.62 1.57; Cl 2.22 1.22 0.95; Cl -1.87 8.32 2.36; Cl 2.68 4.20 1.71; Cl 4.86 10.47 2.29; Cl 3.62 7.64 1.56; Cl -3.08 5.46 1.53; Cl 8.04 2.56 2.44; Cl 7.07 8.35 1.08"}}, {"copies": 15, "per_nm²": 12.5, "mean_of_all_copies_eV": {"rev-vdW-DF2": -2.22, "r²SCAN+rVV10": -2.44, "optB88-vdW": -2.23, "RPBE": -1.68}, "in_rev-vdW-DF2": {"copies_by_their_bonds": {"Cl to 3 Mo": 4, "Cl to 1 Mo": 4, "Cl to 4 Mo": 4, "Cl to 2 Mo": 3}, "bonds_to_the_slab_Å": {"Cl–Mo": "2.34 to 2.79"}, "to_the_nearest_other_copy_Å": "2.97 to 3.15", "mean_bader_charge_e": -0.51, "work_function_eV": 5.97, "largest_move_of_a_slab_atom_Å": 1.74, "the_last_copy_is_bonded": "Cl to 4 Mo", "the_last_copy's_wavenumbers_cm-1": "184 227 299", "structure_Å": "Cl 2.42 4.43 1.73; Cl 8.34 5.56 1.61; Cl 3.18 7.74 1.68; Cl 8.17 2.84 3.05; Cl 4.40 1.27 3.23; Cl -2.74 8.91 1.81; Cl 2.90 1.71 0.64; Cl -0.93 3.32 1.63; Cl -0.32 6.41 1.58; Cl 12.04 0.59 2.36; Cl 0.60 9.30 2.37; Cl 8.75 0.81 0.90; Cl 6.16 7.94 1.00; Cl 5.34 5.16 2.40; Cl 6.00 2.58 0.86"}}, {"copies": 16, "per_nm²": 13.3, "mean_of_all_copies_eV": {"rev-vdW-DF2": -2.07, "r²SCAN+rVV10": -2.27, "optB88-vdW": -2.07, "RPBE": -1.51}, "in_rev-vdW-DF2": {"copies_by_their_bonds": {"Cl to 1 Mo": 5, "Cl to 4 Mo": 5, "Cl to 3 Mo": 4, "Cl to 2 Mo": 2}, "bonds_to_the_slab_Å": {"Cl–Mo": "2.31 to 2.71"}, "to_the_nearest_other_copy_Å": "2.84 to 3.14", "mean_bader_charge_e": -0.5, "work_function_eV": 6.12, "largest_move_of_a_slab_atom_Å": 1.66, "the_last_copy_is_bonded": "Cl to 4 Mo", "the_last_copy's_wavenumbers_cm-1": "221 235 293", "structure_Å": "Cl 0.49 9.27 2.31; Cl -2.80 8.94 1.80; Cl 1.37 3.73 2.60; Cl 7.97 2.84 3.02; Cl 5.24 5.11 2.37; Cl 0.04 0.54 2.39; Cl 8.62 0.84 0.88; Cl 2.70 5.49 0.81; Cl -0.41 6.38 1.63; Cl 6.21 7.88 1.00; Cl 8.26 5.57 1.61; Cl -1.23 3.29 1.56; Cl 3.31 8.21 1.77; Cl 4.37 1.26 3.23; Cl 2.84 1.81 0.70; Cl 5.87 2.60 0.81"}}, {"copies": 18, "per_nm²": 15.0, "mean_of_all_copies_eV": {"rev-vdW-DF2": -1.81, "r²SCAN+rVV10": -1.99, "optB88-vdW": -1.81, "RPBE": -1.23}, "in_rev-vdW-DF2": {"copies_by_their_bonds": {"Cl to 1 Mo": 6, "Cl to 4 Mo": 5, "Cl to 3 Mo": 4, "Cl to 2 Mo": 3}, "bonds_to_the_slab_Å": {"Cl–Mo": "2.31 to 2.68"}, "to_the_nearest_other_copy_Å": "2.76 to 3.08", "mean_bader_charge_e": -0.48, "work_function_eV": 6.43, "largest_move_of_a_slab_atom_Å": 1.37, "the_last_copy_is_bonded": "Cl to 4 Mo", "the_last_copy's_wavenumbers_cm-1": "227 255 318", "structure_Å": "Cl 10.56 2.11 1.61; Cl 8.07 6.12 1.69; Cl 0.99 3.90 2.44; Cl 4.66 1.04 2.45; Cl -0.63 6.18 1.52; Cl 5.06 5.98 2.90; Cl 4.07 9.42 2.63; Cl 3.67 3.70 1.55; Cl 0.11 8.95 0.54; Cl 2.71 6.86 0.94; Cl -2.79 8.92 1.65; Cl 1.35 8.55 3.12; Cl 1.67 1.27 0.75; Cl -5.14 10.31 3.08; Cl 8.64 3.65 2.85; Cl 7.53 1.17 1.76; Cl 6.38 3.88 0.88; Cl 6.04 7.90 0.83"}}], "denser_layers": "The search stopped once further copies bound over 3.5 eV more weakly than a lone one on PET-MAD. The last rows may lie past any real saturation.", "whether_the_methods_agree_on_further_copies": {"margin_eV": 0.05, "on_each_member's_sign": {"agree": 6, "disagree": 0}, "on_each_pair's_order": {"agree": 14, "disagree": 0, "too_close_to_tell": 1}}, "doubts": ["Some of these results are doubtful; see the notes after them."], "notes_on_the_results": {"doubts": ["With 14, 15, 16, 18 in the cell, atoms of the slab move by up to 1.8 Å, which the listed structures don't show. So those energies include a lifting of atoms or a rebuilding of the face, which wasn't searched for itself. They can lie several eV a cell above the lowest, so no further copy's energy is listed between such a row and the next."]}, "run_times": ["a search for a fragment's layers with the learned potential PET-MAD (102 atoms): 2,365 s on 16 vCPUs (Intel Xeon).", "anneals by molecular dynamics, and relaxations with a learned potential, and not DFT, 10 runs (85 to 102 atoms): 87 to 144 s each on one shared H100.", "relaxations with a learned potential, and not DFT, 10 runs (85 to 102 atoms): 1 to 3 s each on one shared H100.", "rev-vdW-DF2 relaxation of a slab in our DFT code, 40 runs (84 to 102 atoms): 62 to 497 s each on 16 vCPUs (AMD EPYC, Intel Xeon).", "rev-vdW-DF2 single point on a slab in our DFT code, with a search for lower electronic states, 12 runs (84 to 102 atoms): 55 to 1,150 s each on 16 vCPUs (AMD EPYC, Intel Xeon).", "r²SCAN+rVV10 single point on a slab in our DFT code, with a search for lower electronic states, 11 runs (84 to 102 atoms): 183 to 834 s each on 16 vCPUs (AMD EPYC, Intel Xeon).", "optB88-vdW single point on a slab in our DFT code, with a search for lower electronic states, 11 runs (84 to 102 atoms): 60 to 226 s each on 16 vCPUs (AMD EPYC, Intel Xeon).", "RPBE single point on a slab in our DFT code, with a search for lower electronic states, 11 runs (84 to 102 atoms): 56 to 274 s each on 16 vCPUs (AMD EPYC, Intel Xeon).", "rev-vdW-DF2 force constants of an adsorbate by finite differences in our DFT code, 10 runs (85 to 102 atoms): 116 to 458 s each on 16 vCPUs (AMD EPYC, Intel Xeon)."]}